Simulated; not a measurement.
{"formula": "K4MnSc3Te8", "space_group": "R-3m", "property": "electric field gradients and quadrupole couplings", "method": {"name": "r²SCAN+rVV10", "program": "dft", "known_error": "In our tests on 74 crystals, none a known magnet or with a U, 83 quadrupole couplings lay typically 10% from the measured ones, but small ones can be far off, and in four salts with nearly degenerate d orbitals Fe's Mössbauer splittings were mostly 1.6 to 3 times too large."}, "notes": ["The gradients are for atoms at rest. Vzz is the tensor's principal value of largest size. A coupling is the size of eQVzz/h, for the isotope's tabulated quadrupole moment Q (Stone, IAEA, INDC(NDS)-0833, 2021). A site's number counts its element's sites in the structure's order.", "Spin–orbit coupling is left out, which can move the gradients at and beside Te. In our tests it moved some heavy elements' by next to nothing, and Bi's in Bi₂Se₃ by over half.", "The gradients are those of the magnetic state, whose order, uneven filling of the orbitals or slight distortion can give a site a gradient or an asymmetry that the structure's symmetry forbids. Where it makes a site's atoms differ, the largest is given. An NQR line leaves out the hyperfine field of that order, which would split it.", "The remaining notes are on the crystal's structure and ground state.", "r²SCAN+rVV10 can give a metal moments that are too large, or that the real one lacks, and can choose the wrong order."], "caution": "Some of these results are doubtful; see the notes after them.", "values": {"sites": {"K1": {"Vzz_1e21_V_per_m2": -1.46, "asymmetry": 0.0, "isotope": "39K", "quadrupole_coupling_size_MHz": 2.13, "highest_NQR_line_MHz": 1.06}, "K2": {"Vzz_1e21_V_per_m2": -1.34, "asymmetry": 0.18, "isotope": "39K", "quadrupole_coupling_size_MHz": 1.96, "highest_NQR_line_MHz": 0.983}, "Mn": {"Vzz_1e21_V_per_m2": -0.03}, "Sc": {"Vzz_1e21_V_per_m2": 0.36, "asymmetry": 0.61, "Vzz_axis": "at right angles to c", "isotope": "45Sc", "quadrupole_coupling_size_MHz": 1.91, "highest_NQR_line_MHz": 0.393}, "Te1": {"Vzz_1e21_V_per_m2": -2.0, "asymmetry": 0.0}, "Te2": {"Vzz_1e21_V_per_m2": 16.3, "asymmetry": 0.2}}}, "structure": {"cell": {"a": 8.498, "c": 24.225}, "sites": [["K", "3a", 0, 0, 0], ["K", "9e", 0.5, 0, 0], ["Mn", "3b", 0, 0, 0.5], ["Sc", "9d", 0.5, 0, 0.5], ["Te", "6c", 0, 0, 0.2341], ["Te", "18h", 0.1643, 0.8357, 0.5655]], "relaxed_in": "r²SCAN+rVV10", "starting_structure": "a calculated one from the Alexandria database"}, "ground_state": {"method": "r²SCAN+rVV10", "program": "dft", "energy_above_hull_meV_per_atom": 33, "magnetic_order": "ferromagnetic", "kind_of_order_is_decided_in_this_method": false}, "notes_on_the_results": {"notes": ["At K1, K2, Mn, Te1 and Te2, a coarser mesh of k-points may change the gradient by up to a quarter, or by 0.04 × 10²¹ V/m² where it is small.", "At Mn the asymmetry comes out as 0.00, and 55Mn's coupling and highest NQR line as 0.265 and 0.08 MHz. Only Vzz is given as a value, and it shows only that the gradient is near zero, since in a metal so small a one may be mostly the k-mesh's noise.", "The remaining notes are on the crystal's structure and ground state.", "The magnetic order is undecided, since the lowest states are too close to rank with confidence.", "The Mn ions lie on a symmetry axis and, by a rough count from the net moment, may have their d level partly filled. Uniform strains that split it led to no clearly lower state, but no run started from a Jahn–Teller distortion that alternates from ion to ion. So r²SCAN+rVV10 could have missed a gap that needs such a distortion, or an order of the orbitals or charges.", "The ground state's Fermi level lies about 0.3 eV below a gap of about 0.9 eV, with 1 hole between them for every 16 atoms."]}, "run_times": {"this_property": ["r²SCAN+rVV10 single point with electric field gradients, 2 runs (16 atoms, spin-polarised): 70 s (200 k-points) and 2.8 min (432 k-points) on 16 vCPUs (Intel Xeon)."]}}